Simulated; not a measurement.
{"formula": "MnPd2Cu2Au", "space_group": "Pmc2_1", "property": "altermagnetism and spin splitting", "method": {"name": "r²SCAN", "program": "dft", "known_error": "Its classing of a given order agreed with a second analysis for all 137 antiferromagnets in our tests, so it is as sure as the calculated order and structure."}, "notes": ["In the calculated order, spins are opposed in all of the Mn–Mn pairs at 2.77 Å and in none at 3.77 Å. The real crystal's pattern can be another.", "The values leave out spin–orbit coupling.", "The remaining notes are on the crystal's structure and ground state.", "r²SCAN can give a metal moments that are too large, or that the real one lacks, and can choose the wrong order."], "structure": {"cell": {"a": 3.768, "b": 8.196, "c": 5.527}, "sites": [["Mn", "2a", 0, 0.0056, 0], ["Pd", "2a", 0, 0.3545, -0.0014], ["Pd", "2b", 0.5, 0.1696, 0.7483], ["Cu", "2a", 0, 0.3372, 0.5074], ["Cu", "2b", 0.5, 0.4961, 0.7493], ["Au", "2b", 0.5, 0.1772, 0.2546]], "relaxed_in": "r²SCAN", "starting_structure": "a calculated one from the Alexandria database"}, "values": {"is_altermagnet": false, "largest_spin_moment_within_a_sphere_μB": 4.11, "best_other_order_less_best_altermagnet_meV_per_magnetic_atom": -25}, "ground_state": {"method": "r²SCAN", "program": "dft", "energy_above_hull_meV_per_atom": 51, "magnetic_order": "antiferromagnetic"}, "notes_on_the_results": {"notes": ["It isn't an altermagnet, since a translation takes one spin's atoms to the other's, which makes the two spins' bands the same at every k-point. Of the orders that were searched, the best altermagnet lies 25 meV per Mn higher. That compares the best order of each sort on the structure and k-points of the search's rougher runs, and so leaves out what each gains by relaxing. The two oppose about the same shares of the near pairs of spins, so a list of orders by those shares may show them as one."]}}